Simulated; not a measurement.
{"formula": "Rb2LaGaO4", "space_group": "I-4", "property": "relaxed structure and formation energy", "method": {"name": "r²SCAN", "program": "dft", "known_error": "On oxides and halides in our tests, it missed measured formation enthalpies by 0.07 eV per atom and volumes by 1% on average. Its competing phases and elements may have used any of our builds. Put on one zero, their energies agreed within 0.13 meV per atom in nine of ten, but about one magnetic run in fifty ended in another state."}, "notes": ["A learned potential took the relaxation's first steps, and DFT finished it. No distortion of lower symmetry was looked for, except any that an order of spins or orbitals brings, so the crystal may be unstable against one.", "The hull is built from a list of measured and predicted phases of these elements, in the same method. Most of those were relaxed by a learned potential and then loosely by DFT, which in a few left the potential's cell as it was.", "A label such as Rb1 counts that element's sites, in the structure's order.", "The formation energy is relative to bcc Rb, double hcp La, α-Ga and O₂ molecules.", "Our list of phases has no other structure of this formula, so none was compared.", "The gap in r²SCAN is typically 20 to 30% too narrow, by our tests."], "structure": {"cell": {"a": 6.173, "c": 8.362}, "sites": [["Rb", "2a", 0, 0, 0], ["Rb", "2c", 0, 0.5, 0.25], ["La", "2b", 0, 0, 0.5], ["Ga", "2d", 0, 0.5, 0.75], ["O", "8g", 0.1435, 0.2843, 0.6356]], "relaxed_in": "r²SCAN", "before_relaxation": {"source": "a calculated one from the Alexandria database", "space_group": "I-4", "cell": {"a": 6.169, "c": 8.787}, "sites": [["Rb", "2a", 0, 0, 0], ["Rb", "2c", 0, 0.5, 0.25], ["La", "2b", 0, 0, 0.5], ["Ga", "2d", 0, 0.5, 0.75], ["O", "8g", 0.1393, 0.2815, 0.6354]]}}, "values": {"formation_energy_eV_per_atom": -2.337, "energy_above_hull_meV_per_atom": 83, "cohesive_energy_eV_per_atom": 4.79, "band_gap_eV": 3.57, "gap_is_direct": false, "least_direct_gap_eV": 3.71, "density_g_per_cm3": 4.62, "volume_Å3_per_atom": 19.92, "magnetic_order": "none", "dimensions_of_bonding": 3, "is_polar": false, "nearest_neighbours_Å": {"Ga–O": 1.86, "La–O": 2.27, "Rb–O": 2.81}, "neighbours": {"Rb1": "8 O (4 at 2.81 and 4 at 3.63 Å) [4 more O at 4.34 Å]", "Rb2": "8 O (4 at 2.97 and 4 at 3.60 Å)", "La": "4 O at 2.27 Å [LaO₄ tetrahedron, angles 104 to 120°]", "Ga": "4 O at 1.86 Å [GaO₄ tetrahedron, angles 105 to 118°]", "O": "1 Ga at 1.86 Å, 1 La at 2.27 Å and 4 Rb (2 at 2.81 to 2.97 and 2 at 3.60 to 3.63 Å)"}, "shortest_distances_of_other_pairs_Å": {"Rb–Rb": 3.73, "Rb–La": 3.73, "Rb–Ga": 3.73, "La–Ga": 3.73}, "lowest_mixture_of_other_formulas": [{"formula": "RbGaO2", "space_group": "Pbca", "share_of_atoms": 0.5, "formation_energy_eV_per_atom": -2.013, "structure_is_by_analogy": true}, {"formula": "RbLaO2", "space_group": "R-3m", "share_of_atoms": 0.5, "formation_energy_eV_per_atom": -2.827, "structure_is_from": "the Materials Project"}], "energy_above_that_mixture_meV_per_atom": 83}, "notes_on_the_results": {"notes": ["Through its 4 O, La shares corners with 4 Ga. Through its 4 O, Ga shares corners with 4 La. That count leaves out Rb.", "No moments survive from a start with parallel spins.", "The band gap is indirect, from a point near k = (0.03, 0.56, 0) to Γ. The least direct gap lies at Γ. Here k is in the reciprocal axes of the conventional cell."]}, "run_times": {"relaxation_and_ground_state": ["The learned potential PET-MAD, first guess at the structure, which DFT may not use (8 atoms): 18 s on 4 vCPUs (AMD EPYC).", "r²SCAN single point, 2 runs (8 atoms): 11 s (4×4×4 k-mesh, spin-polarised) and 13 s (6×6×6 k-mesh) on 4 vCPUs (Intel Xeon).", "r²SCAN relaxation (8 atoms, 4×4×4 k-mesh, 5 steps): 11 s on 4 vCPUs (Intel Xeon).", "r²SCAN single point with band energies, 2 runs (8 atoms, 4×4×4 k-mesh): 11 s (bands at 13 k-points) and 13 s (bands at 76 k-points) on 4 vCPUs (Intel Xeon).", "Together these used 5.1 vCPU-minutes."]}}